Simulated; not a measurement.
{"formula": "Hf2InC", "space_group": "P6_3/mmc", "property": "relaxed structure and ground state", "method": {"name": "SCAN", "program": "VASP 6.6.1", "in_general": "The crystal is relaxed with density functional theory in VASP, a plane-wave PAW code, using SCAN, a meta-GGA functional, with spin. DFT starts from a learned potential's guess (PET-MAD or PET-OMat) where that lies near the starting structure, and from the starting structure too where the guess goes far. A few collinear magnetic orders are tried wherever a moment survives, and the relaxation keeps the starting symmetry unless such an order lowers it. All this is at 0 K, for perfectly ordered crystals, without zero-point energy, spin–orbit coupling, a Hubbard U or long-range dispersion forces. VASP gives the energies, forces and stresses, and our own optimiser moves the atoms and the cell, with the stress corrected for the finite cutoff."}, "values": {"volume_Å3_per_atom": 17.3, "density_g_per_cm3": 11.61, "formation_energy_eV_per_atom": -0.784, "band_gap_eV": 0.0, "magnetic_order": "none"}, "structure": {"cell": {"a": 3.298, "c": 14.693}, "sites": [["Hf", "4f", "1/3", "2/3", 0.5825], ["In", "2c", "1/3", "2/3", 0.25], ["C", "2a", 0, 0, 0]], "relaxed_in": "SCAN", "starting_structure": "a calculated one from the Materials Project", "before_relaxation": {"space_group": "P6_3/mmc", "cell": {"a": 3.31, "c": 14.773}, "sites": [["Hf", "4f", "1/3", "2/3", 0.5823], ["In", "2c", "1/3", "2/3", 0.25], ["C", "2a", 0, 0, 0]]}}, "notes_on_the_results": {"notes": ["Relaxed Hf₂InC: space group P6_3/mmc, 8 atoms in the primitive cell, 17.30 Å³ per atom, 11.61 g/cm³", "Neighbours: Hf has 3 C at 2.26 Å, 9 Hf (3 at 3.08 and 6 at 3.30 Å) and 3 In at 3.11 Å. In has 6 Hf at 3.11 Å and 6 In at 3.30 Å [anticuboctahedron]. C has 6 Hf at 2.26 Å [CHf₆ octahedron, angles 86 to 94°].", "Formation energy: −0.784 eV per atom, from hcp Hf (space group P6_3/mmc), tetragonal In (space group I4/mmm) and graphite (space group P6_3/mmc).", "Magnetism: no moments. No lower state came from starting with parallel spins.", "Band gap (SCAN): none, so it is a metal. The density of states at the Fermi level, averaged over about 0.1 eV, is 0.24 per eV per atom."]}, "run_times": {"this_calculation": ["VASP, SCAN single point, 4 runs (8 atoms): from 2.0 min (300 k-points, light settings) to 13 min (72 k-points, spin-polarised, light settings) on 4 vCPUs, summing to 27 min.", "The learned potential PET-OMat, finite-difference Hessian to precondition DFT's relaxation, 2 runs (8 atoms): 7 to 8 s each on 4 vCPUs.", "VASP, SCAN relaxation (8 atoms, 162 k-points, 3 steps): 10 min on 4 vCPUs (AMD EPYC).", "VASP, SCAN relaxation (8 atoms, 432 k-points, 3 steps): 5.0 min on 16 vCPUs (AMD EPYC).", "VASP, SCAN single point with band energies (8 atoms, 432 k-points, bands at 96 k-points): 4.0 min on 16 vCPUs (AMD EPYC).", "Together these used 4.9 vCPU-hours."]}}